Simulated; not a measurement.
{"formula": "Ba4Al3TiO4(PO4)4F4", "space_group": "P-1", "property": "magnetic ground state among collinear orders", "method": {"name": "r²SCAN", "program": "dft", "known_error": "On oxides and halides that come out as metals without a U in our tests, it told rightly whether a magnet has a net moment or is an antiferromagnet in 25 of 44, and gave moments to 32 of 38 that have no magnetic order. Its competing phases and elements may have used any of our builds. Put on one zero, their energies agreed within 0.13 meV per atom in nine of ten, but about one magnetic run in fifty ended in another state."}, "notes": ["The moments are spins alone, and a site's is that within a sphere whose radius is about 0.4 of its atom's shortest bond.", "A label such as O2 counts that element's sites, in the structure's order.", "r²SCAN can give a metal moments that are too large, or that the real one lacks, and can choose the wrong order."], "caution": "Some of these results are doubtful; see the notes after them.", "structure": {"cell": {"a": 5.192, "b": 6.997, "c": 12.705, "alpha": 90.15, "beta": 90.3, "gamma": 101.94}, "sites": [["Ba", "2i", 0.0442, 0.1902, 0.3007], ["Ba", "2i", 0.4549, 0.3104, 0.8026], ["Al", "1a", 0, 0, 0], ["Al", "1c", 0, 0.5, 0], ["Al", "1f", 0.5, 0, 0.5], ["Ti", "1h", 0.5, 0.5, 0.5], ["P", "2i", 0.0705, 0.701, 0.3853], ["P", "2i", 0.4315, 0.8033, 0.891], ["O", "2i", 0.0658, 0.7981, 0.2789], ["O", "2i", 0.0809, 0.2611, 0.9563], ["O", "2i", 0.1478, 0.8513, 0.4742], ["O", "2i", 0.1967, 0.4382, 0.5953], ["O", "2i", 0.2313, 0.9415, 0.8879], ["O", "2i", 0.2725, 0.563, 0.3821], ["O", "2i", 0.2911, 0.0699, 0.0883], ["O", "2i", 0.3502, 0.6512, 0.9793], ["O", "2i", 0.423, 0.2369, 0.4552], ["O", "2i", 0.4337, 0.7037, 0.7846], ["F", "2i", 0.0953, 0.4604, 0.133], ["F", "2i", 0.398, 0.0446, 0.6328]], "relaxed_in": "r²SCAN", "starting_structure": "a calculated one from the Materials Project"}, "values": {"magnetic_order": "ferrimagnetic", "kind_of_order_is_decided_in_this_method": false, "net_moment_μB_per_formula_unit": 1.0, "magnetisation_T": 0.026, "site_moments_μB": {"Ti": -0.07, "O2": [0.7, -0.7], "O3": 0.04, "O7": [0.05, -0.05], "O9": 0.38}, "spin_polarisation_at_fermi_level_percent": -100, "whole_band_gap_of_the_insulating_spin_eV": 1.12, "list_of_orders": [{"order": "the ground state's order (spins opposed in none of the O9–O9 pairs at 3.75 Å, all of the O2–O2 pairs at 3.75 Å and half of the O2–O9 pairs at 6.51 Å)", "energy_meV_per_magnetic_atom": -0.3}, {"order": "spins opposed in none of the O9–O9 pairs at 3.75 Å, all of the O2–O2 pairs at 3.75 Å and all of the O2–O9 pairs at 6.51 Å", "energy_meV_per_magnetic_atom": -0.3}, {"order": "spins opposed in none of the O9–O9 pairs at 3.75 Å, all of the O2–O2 pairs at 3.75 Å and none of the O2–O9 pairs at 6.51 Å", "energy_meV_per_magnetic_atom": -0.3}, {"order": "parallel spins", "energy_meV_per_magnetic_atom": 0}, {"order": "spins opposed in all of the O9–O9 pairs at 3.75 Å, none of the O2–O2 pairs at 3.75 Å and all of the O2–O9 pairs at 6.51 Å", "energy_meV_per_magnetic_atom": 1.0}]}, "ground_state": {"method": "r²SCAN", "program": "dft", "energy_above_hull_meV_per_atom": 78}, "notes_on_the_results": {"notes": ["By their coarse meshes of k-points, the list's energies can be several meV off.", "The polarisation is averaged over about 0.1 eV, and is negative since it favours the minority spin.", "The magnetic order is undecided, since the lowest states are too close to rank with confidence. One of them has opposed spins and no net moment, and the values are for another. Spins are opposed in all of the O2–O2 pairs at 3.75 Å and in none of the O9–O9 pairs at 3.77 Å.", "This is the lowest state found from 37 collinear starts. The list's distances and energies, per magnetic atom, are from rougher runs with fewer k-points, on the structure relaxed from parallel spins. With the full k-points, and relaxed only where that promised a gain, this state lies 0.3 meV per magnetic atom below parallel spins. Relaxing this order promised next to no gain, so its structure is the one to which the parallel start relaxed. The list leaves out further states, from +0.2 up. The atoms that count as magnetic here are 1/5 of the O.", "The ground state's Fermi level lies about 0.2 eV below a gap of about 0.6 eV, with 1 hole between them for every 36 atoms. It is a half-metal, with its gap in the majority spin. The crystal's carriers and moments are those of holes in its anions' p bands. A functional without exact exchange spreads such holes too far, and so can a hybrid on the same symmetric structure. A real crystal would probably trap them, on single anions or in bonds between two, and not be a magnetic metal."]}}